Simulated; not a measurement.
{"material": "amorphous SiO₂/largely crystalline HfO₂ with an oxide layer of 75% Tl and 25% Lu", "family": "dipole layers between amorphous silica and largely crystalline hafnia", "design": {"dopant": "Tl", "codopant": "Lu", "share": 25}, "added_cations_1e14_per_cm2": {"Lu": 1.81, "Tl": 5.44}, "method": "Learned potentials made this structure. NEP89 quenched the two films, and PET-MAD relaxed them, and then, with every mass set to 25 u, melted the middle of the stack at 5000 K, held it at 3200 K for 4.5 ps, cooled it to 1400 K in 9 ps and then to 100 K, and relaxed it. r²SCAN at 500 eV (PAW, Γ point, dipole correction) then relaxed it for up to 12 steps, towards 0.12 eV/Å. Atoms tagged 0 stayed where the potentials put them, and those tagged 2 moved as one body. The undoped stacks' and crystalline oxides' values were calculated beforehand in the DFT code, with the same PAW files. A threshold shift is the vacuum step of a blank, which is the same stack with a layer of HfO₂, less this stack's.", "check_against_measurements": "This method missed its check: for six elements, differences between mean shifts were 0.32 V off, where 0.25 was allowed and predicting no change gives 0.44. That supports a large change's direction, and not its size. The other quantities are unchecked. No measured shift was compared for Lu. No measured shift was compared for Tl.", "limits": "There is no silicon channel, gate metal or fixed charge, and the layer was put at the interface by hand. The potentials have no explicit long-range electrostatics. PET-MAD's energies favour large dipoles more than r²SCAN's do, so it probably exaggerates differences between layers. The slab's free faces can set its gap. The melt's height is fixed by an assumed volume for each oxide, which the added thickness mostly repeats.", "note": "This is one small glass. Its step scatters from glass to glass by 0.6 to 1.2 V, depending on the layer, so only the mean of many is a prediction. A state's shares are as the DFT code divides it among the atoms, and another division would give other shares.", "zero_of_the_shifts": "The blank only adds HfO₂ to HfO₂, which should shift nothing, yet its vacuum step lies 0.26 ± 0.05 V from that of the stack with no layer, for an unknown cause. So the zero of these shifts is unsure by about that much, and those from the blank were mostly more negative than the measured ones.", "threshold_shift_of_all_cells_V": {"mean": -0.872, "standard_error": 0.071, "cells": 125, "mean_from_the_stack_with_no_layer": -0.607}, "r2SCAN": {"vacuum_step_hafnia_less_silica_eV": 0.54, "slab_gap_eV": 3.06, "highest_filled_state_shares": {"O": 0.49, "Si": 0.02, "Hf": 0.03, "Tl": 0.46, "Lu": 0.01}, "lowest_empty_state_shares": {"O": 0.34, "Si": 0.01, "Hf": 0.09, "Tl": 0.38, "Lu": 0.18}, "threshold_shift_V": -1.957, "largest_force_left_eV_per_angstrom": 0.607, "dopants": {"Lu": {"effective_coordination_number": 4.2, "oxygen_bond_angstrom": 2.156, "share_of_its_oxygens_on_Si": 0.56, "share_of_its_oxygens_on_Hf": 0.44}, "Tl": {"effective_coordination_number": 4.31, "oxygen_bond_angstrom": 2.655, "share_of_its_oxygens_on_Si": 0.77, "share_of_its_oxygens_on_Hf": 0.31}}, "Si_O_Si_bridges": 43, "oxygens_on_one_Si": 10, "O_O_bonds": 0}, "structure_from_the_learned_potentials": {"cell_angstrom": [10.5, 10.5, 29.0], "elements": "O O O O O O Si O O O O O Si Si O O Si O O Si O O Si Si O O O Si O Si Si O O O O O Si O O O Si O O Si Si Si O Si Si Si Si Si O O Si Si O O O O O Si O O Si O O O O O O O Hf O Hf Hf O Hf Hf Hf O Hf O O O O O O O Hf Hf O Hf Hf O O O O Hf O O O Hf O O O O Hf O O O O O Hf O O O Hf Hf Hf O Hf O O O Hf Hf O O O O O O O O O O Hf Hf O O O Hf O Tl O O O Lu Tl Tl Lu Tl Tl O Tl O O", "tags": "11011101000011110100001111110101011001101010001011111001111110011000000121112121222212212121211121221121211211122111211112222122112212222121112211111111111111", "positions_angstrom": [[5.399, 1.736, 9.918], [5.655, 0.023, 12.366], [5.738, 10.232, 6.252], [3.674, 6.314, 13.811], [3.431, 3.034, 11.653], [5.053, 0.713, 16.324], [6.43, 6.566, 7.48], [2.106, 7.061, 11.747], [1.25, 0.537, 7.365], [0.655, 1.933, 5.244], [3.642, 8.702, 6.69], [6.142, 5.999, 9.002], [8.23, 3.16, 12.782], [4.586, 6.028, 9.727], [10.054, 1.326, 9.056], [7.68, 0.7, 10.897], [0.728, 7.141, 7.881], [2.2, 2.223, 9.398], [9.621, 7.134, 5.334], [8.644, 1.46, 8.219], [10.139, 5.967, 7.638], [3.02, 0.403, 5.572], [3.615, 7.032, 12.384], [8.371, 0.456, 14.63], [7.695, 8.772, 11.839], [9.609, 3.36, 11.86], [10.346, 8.562, 11.675], [2.757, 3.532, 10.328], [0.461, 9.756, 5.139], [6.73, 9.935, 11.292], [0.999, 1.764, 8.402], [4.634, 6.309, 11.306], [2.16, 6.698, 7.229], [0.815, 7.346, 9.485], [7.057, 3.12, 11.607], [4.944, 6.432, 6.766], [1.363, 0.512, 5.748], [7.73, 2.52, 9.071], [9.083, 7.428, 13.733], [7.773, 0.113, 7.993], [4.655, 0.302, 9.636], [8.379, 9.39, 5.822], [0.777, 4.561, 13.494], [7.14, 9.61, 6.88], [4.124, 10.233, 6.629], [3.674, 7.267, 7.401], [8.194, 1.822, 13.715], [10.28, 2.947, 6.229], [0.652, 7.266, 11.098], [9.073, 8.66, 12.75], [4.055, 10.159, 12.331], [6.905, 2.046, 10.408], [3.692, 4.663, 9.481], [0.056, 8.493, 7.286], [9.87, 8.713, 5.833], [5.905, 9.826, 16.044], [3.102, 0.408, 13.345], [4.057, 8.561, 12.518], [8.074, 4.424, 13.72], [1.32, 4.236, 10.709], [9.302, 10.04, 13.616], [9.252, 5.818, 6.282], [8.962, 2.128, 6.767], [5.821, 9.652, 9.936], [0.33, 4.48, 11.966], [9.746, 4.379, 5.638], [3.961, 7.389, 8.996], [6.796, 8.162, 7.543], [7.65, 5.815, 6.688], [4.055, 0.388, 8.123], [0.745, 3.134, 7.545], [3.533, 10.5, 10.773], [5.208, 6.751, 22.331], [8.674, 4.299, 19.865], [5.11, 0.581, 18.452], [8.69, 5.752, 18.331], [5.207, 2.867, 23.804], [6.953, 8.391, 19.669], [3.457, 4.163, 23.434], [1.719, 0.53, 18.681], [1.708, 2.868, 23.806], [6.959, 9.414, 23.432], [10.458, 0.384, 22.046], [6.957, 2.913, 21.85], [5.262, 9.553, 19.85], [5.21, 8.119, 23.802], [5.207, 0.059, 23.856], [8.948, 0.756, 16.103], [3.455, 2.912, 21.849], [1.647, 5.772, 18.345], [3.458, 9.414, 23.432], [8.578, 9.6, 19.528], [6.955, 4.163, 23.434], [10.456, 3.236, 19.727], [5.184, 7.041, 20.258], [1.732, 4.297, 19.948], [3.458, 0.385, 22.042], [6.993, 1.694, 18.223], [8.705, 6.749, 22.332], [10.461, 8.164, 21.845], [1.687, 9.55, 20.065], [8.743, 1.77, 20.122], [10.458, 9.411, 23.433], [1.701, 1.786, 20.249], [3.459, 5.636, 22.045], [6.907, 6.972, 18.283], [5.217, 1.773, 20.162], [1.707, 6.749, 22.33], [0.04, 1.846, 18.241], [3.539, 4.677, 18.161], [6.807, 4.454, 18.14], [8.708, 8.118, 23.803], [8.707, 0.06, 23.861], [6.988, 3.095, 19.73], [1.781, 6.423, 16.415], [10.353, 7.136, 18.233], [10.458, 2.911, 21.852], [8.859, 0.676, 18.198], [10.393, 8.458, 19.708], [3.447, 3.238, 19.747], [0.093, 9.848, 18.104], [5.209, 1.5, 22.331], [3.459, 8.162, 21.847], [1.707, 5.309, 23.857], [5.207, 5.309, 23.858], [5.259, 5.71, 18.73], [1.707, 1.499, 22.333], [8.709, 2.869, 23.806], [0.016, 4.604, 18.174], [5.218, 4.282, 20.135], [8.704, 5.309, 23.86], [6.956, 5.635, 22.044], [1.788, 7.032, 20.016], [6.961, 8.164, 21.846], [1.707, 8.118, 23.801], [6.96, 0.387, 22.044], [1.708, 0.059, 23.859], [3.474, 8.415, 19.677], [10.456, 4.163, 23.436], [3.398, 1.849, 18.285], [3.852, 7.168, 18.066], [8.695, 7.103, 20.199], [8.709, 1.501, 22.335], [10.455, 5.636, 22.046], [8.504, 5.043, 9.767], [3.354, 9.847, 18.188], [4.899, 8.654, 15.625], [10.228, 5.975, 11.536], [9.56, 5.609, 14.559], [6.55, 3.289, 15.903], [0.182, 8.394, 16.049], [3.682, 7.008, 15.849], [1.037, 0.924, 11.97], [3.292, 3.694, 13.884], [6.998, 10.119, 14.862], [2.697, 0.732, 15.607], [8.739, 5.666, 16.389], [6.59, 9.661, 17.562]]}, "structure_after_r2SCAN": {"cell_angstrom": [10.5, 10.5, 29.0], "elements": "O O O O O O Si O O O O O Si Si O O Si O O Si O O Si Si O O O Si O Si Si O O O O O Si O O O Si O O Si Si Si O Si Si Si Si Si O O Si Si O O O O O Si O O Si O O O O O O O Hf O Hf Hf O Hf Hf Hf O Hf O O O O O O O Hf Hf O Hf Hf O O O O Hf O O O Hf O O O O Hf O O O O O Hf O O O Hf Hf Hf O Hf O O O Hf Hf O O O O O O O O O O Hf Hf O O O Hf O Tl O O O Lu Tl Tl Lu Tl Tl O Tl O O", "tags": "11011101000011110100001111110101011001101010001011111001111110011000000121112121222212212121211121221121211211122111211112222122112212222121112211111111111111", "positions_angstrom": [[5.44, 1.776, 9.897], [5.671, 0.093, 12.31], [5.738, 10.232, 6.252], [3.679, 6.292, 13.736], [3.493, 3.009, 11.566], [4.861, 0.889, 15.996], [6.43, 6.566, 7.48], [2.147, 7.163, 11.722], [1.25, 0.537, 7.365], [0.655, 1.933, 5.244], [3.642, 8.702, 6.69], [6.142, 5.999, 9.002], [8.357, 3.305, 12.695], [4.583, 6.0, 9.689], [10.056, 1.317, 9.046], [7.706, 0.766, 10.89], [0.728, 7.141, 7.881], [2.212, 2.218, 9.368], [9.621, 7.134, 5.334], [8.644, 1.46, 8.219], [10.139, 5.967, 7.638], [3.02, 0.403, 5.572], [3.665, 7.03, 12.325], [8.235, 0.619, 14.489], [7.725, 8.8, 11.808], [9.723, 3.369, 11.733], [10.37, 8.64, 11.622], [2.796, 3.532, 10.264], [0.461, 9.756, 5.139], [6.766, 9.984, 11.268], [0.999, 1.764, 8.402], [4.624, 6.206, 11.27], [2.16, 6.698, 7.229], [0.825, 7.366, 9.474], [7.154, 3.268, 11.522], [4.944, 6.432, 6.766], [1.363, 0.512, 5.748], [7.751, 2.555, 9.036], [9.275, 7.584, 13.762], [7.773, 0.113, 7.993], [4.699, 0.336, 9.622], [8.379, 9.39, 5.822], [0.918, 4.558, 13.418], [7.14, 9.61, 6.88], [4.124, 10.233, 6.629], [3.674, 7.267, 7.401], [8.109, 1.976, 13.575], [10.28, 2.947, 6.229], [0.683, 7.324, 11.092], [9.113, 8.762, 12.72], [4.096, 10.12, 12.278], [6.942, 2.118, 10.396], [3.724, 4.636, 9.373], [0.056, 8.493, 7.286], [9.87, 8.713, 5.833], [5.731, 9.99, 15.857], [3.06, 0.239, 13.298], [4.257, 8.513, 12.381], [8.45, 4.619, 13.578], [1.405, 4.318, 10.641], [9.218, 10.19, 13.512], [9.252, 5.818, 6.282], [8.962, 2.128, 6.767], [5.877, 9.693, 9.898], [0.418, 4.511, 11.914], [9.746, 4.379, 5.638], [3.961, 7.389, 8.996], [6.796, 8.162, 7.543], [7.65, 5.815, 6.688], [4.055, 0.388, 8.123], [0.745, 3.134, 7.545], [3.567, 10.49, 10.728], [5.036, 7.397, 22.028], [8.524, 4.89, 19.579], [4.971, 1.114, 18.12], [8.52, 6.28, 18.069], [5.036, 3.513, 23.502], [6.776, 8.968, 19.358], [3.286, 4.809, 23.132], [1.553, 1.111, 18.423], [1.536, 3.514, 23.504], [6.787, 10.06, 23.129], [10.286, 1.03, 21.743], [6.786, 3.559, 21.547], [5.073, 10.177, 19.566], [5.039, 8.765, 23.499], [5.036, 0.706, 23.554], [8.839, 0.986, 15.915], [3.284, 3.558, 21.547], [1.442, 6.385, 18.088], [3.286, 10.06, 23.129], [8.417, 10.18, 19.292], [6.784, 4.809, 23.132], [10.305, 3.809, 19.422], [5.014, 7.681, 19.927], [1.656, 4.931, 19.539], [3.286, 1.031, 21.74], [6.845, 2.182, 17.928], [8.534, 7.396, 22.03], [10.29, 8.81, 21.543], [1.522, 10.184, 19.846], [8.585, 2.387, 19.83], [10.286, 10.057, 23.13], [1.558, 2.446, 19.932], [3.287, 6.282, 21.742], [6.758, 7.489, 17.987], [5.047, 2.397, 19.82], [1.536, 7.395, 22.027], [-0.133, 2.402, 17.955], [3.511, 5.263, 17.604], [6.637, 5.003, 17.918], [8.537, 8.764, 23.5], [8.536, 0.706, 23.558], [6.832, 3.63, 19.425], [1.453, 6.613, 15.961], [10.202, 7.688, 17.875], [10.287, 3.557, 21.55], [8.706, 1.186, 17.957], [10.234, 9.01, 19.428], [3.323, 3.801, 19.396], [-0.032, 10.388, 17.872], [5.037, 2.146, 22.029], [3.287, 8.809, 21.545], [1.536, 5.955, 23.555], [5.036, 5.955, 23.556], [5.095, 6.288, 18.461], [1.536, 2.146, 22.031], [8.538, 3.515, 23.504], [-0.154, 5.155, 17.891], [4.997, 4.915, 19.852], [8.532, 5.955, 23.558], [6.785, 6.282, 21.742], [1.496, 7.657, 19.774], [6.79, 8.81, 21.544], [1.536, 8.764, 23.498], [6.789, 1.034, 21.741], [1.537, 0.705, 23.557], [3.269, 9.039, 19.424], [10.285, 4.809, 23.133], [3.257, 2.399, 17.944], [3.378, 7.674, 17.903], [8.544, 7.696, 19.88], [8.538, 2.147, 22.032], [10.284, 6.282, 21.744], [8.507, 5.128, 9.824], [3.153, 10.402, 17.91], [4.808, 8.705, 15.56], [10.294, 6.018, 11.538], [9.931, 5.812, 14.642], [6.561, 4.237, 15.556], [0.415, 9.1, 15.747], [3.49, 7.021, 15.751], [1.092, 0.968, 11.942], [3.41, 3.696, 13.786], [6.902, 10.233, 14.72], [2.572, 1.106, 15.415], [8.56, 5.817, 16.167], [6.427, 10.067, 17.375]]}, "run_times": ["melt and quench of 2 cells with the learned potential PET-MAD, 64 runs (158 atoms): 1,978 to 5,809 s each on 4 vCPUs (AMD EPYC, Intel Xeon).", "r²SCAN relaxation, 126 runs (158 atoms): 113 to 1,008 s each on 16 vCPUs (AMD EPYC, Intel Xeon).", "HSE06 single point, 3 runs (158 atoms): 393 to 486 s each on 16 vCPUs (AMD EPYC)."]}